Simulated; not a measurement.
{"formula": "Sr2Ni4InAs3", "space_group": "P-4m2", "property": "orbital make-up of the electronic states", "method": {"name": "r²SCAN, with Löwdin's projections of the states", "program": "our DFT code", "known_error": "In our tests on 61 crystals, our DFT code and VASP agreed within 0.05 eV on a centre and 1 point on a share nine times in ten, but another choice of orbitals often changes a share by 10 to 60% of itself, and typically moves a centre by 0.1 eV, or by 0.3 for an early metal's d and 0.7 for a metal's p."}, "notes": ["Our DFT code projects the states on free atoms' orbitals, made orthogonal by Löwdin's method, and our own script averages over energy, so counts and shares are approximate.", "A shell's centre is the mean energy of the middle 80% of its filled states, over all its element's atoms, and its marks are the means around their 10% and 90% points. Its count includes its share of the bonds, so a formally empty shell has one too.", "Energies are from the Fermi level, and states are counted down to −12 eV, or −17 for In 5s, In 5p, As 4s and As 4p. A shell may have gaps between its marks, so its centre is a mean and needn't be a level. Weight in a distant band can pull a mark far out, and the centre too.", "Densities of states are of both spins, and are converged to about 5%, except beside narrow peaks and in dips. Those at the Fermi level are averaged over about 0.1 eV, so beside a steep edge they take in its tail.", "The rest of the states lies in shells that aren't named, such as most elements' outer s, or in no orbital, as between the atoms. Most metals' empty p shells aren't projected on, so their neighbours' counts and shares take in part of that weight.", "The empty d shell of Sr is projected on for the shares, and not for the counts.", "The d shell of Sr is wide enough to take in part of the neighbours' states, so its weight at the Fermi level can be too high.", "These states are calculated without spin–orbit coupling, which would split In 5p."], "structure": {"cell": {"a": 4.226, "c": 9.999}, "sites": [["Sr", "2g", 0, 0.5, 0.2382], ["Ni", "1a", 0, 0, 0], ["Ni", "1b", 0.5, 0.5, 0], ["Ni", "2g", 0, 0.5, 0.6394], ["In", "1c", 0.5, 0.5, 0.5], ["As", "1d", 0, 0, 0.5], ["As", "2g", 0, 0.5, 0.8789]], "relaxed_in": "r²SCAN", "starting_structure": "a calculated one from the Alexandria database"}, "values": {"filled_shells": {"Ni 3d": {"electrons_per_atom": 9.0, "centre_eV": -1.75, "lower_mark_eV": -3.3, "upper_mark_eV": -0.7}, "In 5s": {"electrons_per_atom": 1.4, "centre_eV": -5.93, "lower_mark_eV": -8.6, "upper_mark_eV": -1.9}, "In 5p": {"electrons_per_atom": 2.3, "centre_eV": null, "lower_mark_eV": null, "upper_mark_eV": -0.4}, "As 4s": {"electrons_per_atom": 1.7, "centre_eV": -11.6, "lower_mark_eV": -12.3, "upper_mark_eV": -7.6}, "As 4p": {"electrons_per_atom": 4.1, "centre_eV": -3.82, "lower_mark_eV": -5.7, "upper_mark_eV": -1.1}}, "states_at_the_fermi_level_per_eV_per_atom": 0.66, "mean_states_per_eV_per_atom_in_ranges_from_the_fermi_level": {"−1.5 to 0 eV": 1.02, "−0.3 to 0 eV": 0.67, "0 to 0.3 eV": 0.53, "0 to 1.5 eV": 0.38}, "shares_at_the_fermi_level_percent": {"Ni 3d": 52, "As 4p": 20, "Sr 4d": 13, "In 5p": 6, "As 4s": 2, "In 5s": 1, "the rest": 6}, "states_at_the_fermi_level_per_eV_per_atom_of_its_element": {"Sr 4d": 0.42, "Ni 3d": 0.86, "In 5s": 0.093, "In 5p": 0.4, "As 4s": 0.053, "As 4p": 0.45}}, "ground_state": {"method": "r²SCAN", "program": "our DFT code", "energy_above_hull_meV_per_atom": 98, "magnetic_order": "none"}, "repeats": [{"of": "the analysis of the shells", "report": ["Where the record gives no value, any figure that this repeat has for it isn't a value either.", "Our own script projected VASP's r²SCAN states of our DFT code's structure on free atoms' orbitals, made orthogonal by Löwdin's method, so counts and shares are approximate.", "Filled states per atom, of the shells that this analysis covers, with their centre, and in brackets their mean energies around the 10% and the 90% mark: Ni 3d, 9.0 electrons at −1.74 eV (−3.30 to −0.71); In 5s, 1.3 electrons at −5.90 eV (−8.52 to −1.84); In 5p, 2.3 electrons at −3.22 eV (−9.59 to −0.43); As 4s, 1.7 electrons at −11.64 eV (−12.28 to −7.92); As 4p, 4.1 electrons at −3.84 eV (−5.69 to −1.14).", "Energies are from the Fermi level, and states are counted down to −12 eV, or −17 for In 5s, In 5p, As 4s and As 4p. A shell may have gaps between its marks, and a little weight in a distant band can pull either one far out."]}, {"of": "the analysis of the Fermi level", "report": ["Where the record gives no value, any figure that this repeat has for it isn't a value either.", "Our own script projected VASP's r²SCAN states of our DFT code's structure on free atoms' orbitals, made orthogonal by Löwdin's method, so counts and shares are approximate.", "States at the Fermi level, per eV and per atom of each element: Sr 4d 0.425, Ni 3d 0.881, In 5s 0.095, In 5p 0.406, As 4s 0.052 and As 4p 0.456. So the states there are 13% Sr 4d, 52% Ni 3d, 1% In 5s, 6% In 5p, 2% As 4s, 20% As 4p and 6% in other orbitals. The d shell of Sr is wide enough to take in part of its neighbours' states, so its share can be too high.", "All the states, of both spins, per eV and atom: 0.679 at the Fermi level. Below it they average 0.668 over 0.3 eV and 1.037 over 1.5 eV, and above it 0.533 and 0.381.", "Within 1.5 eV of the Fermi level, and averaged over about 0.1 eV, that density is highest (2.63) at the lower end of that range. It is lowest (0.13) at the upper end of that range."]}], "notes_on_the_results": {"notes": ["Part of In 5p lies far down, among the s bands, which pull its lower mark down to −9.8 eV, and can pull its centre too, which comes out at −3.28 eV, so neither is given as a value.", "Within 1.5 eV of the Fermi level the density of states, per eV and atom and averaged over about 0.1 eV, is highest (2.59) at the lower end of that range. Within 1.5 eV of the Fermi level it is lowest (0.14) at the upper end of that range."]}, "run_times": {"this_property": ["Our DFT code, r²SCAN single point with density of states, 2 runs (10 atoms, 324 k-points, 1,792-point k-mesh for the density of states): 42 to 52 s each on 16 vCPUs (Intel Xeon).", "Of these, the runs added for the analysis of the shells (methods run: r²SCAN) used 14 vCPU-minutes.", "Of these, the runs added for the analysis of the Fermi level (methods run: r²SCAN) used 11 vCPU-minutes.", "A calculation may also rest on runs that weren't added for it."]}}